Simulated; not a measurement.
{"subject": "2H-WS₂ with F on 6.25% of the S sites (2.3×10²¹ cm⁻³)", "series": ["Dopants on 6.25% of the S sites of 2H-WS₂ (2.3×10²¹ cm⁻³)", "F on S in 2H-WS₂"], "host": {"name": "2H-WS₂", "space_group": "P6_3/mmc", "conventional_vectors_ang": {"a": [3.17, 0.0, 0.0], "b": [-1.585, 2.746, 0.0], "c": [0.0, 0.0, 12.494]}, "about": "Its lattice was relaxed beforehand in our DFT code, with r²SCAN+rVV10. It's the bulk layered crystal, and not a monolayer. Where the cell has several layers, only one holds a dopant.", "conduction_edge_at": "0.53 of the way from Γ to K", "valence_edge_at": "Γ"}, "cell": {"about": "One neutral dopant in a periodic cell with the undoped lattice, so the dopants form an ordered array, all of them substitutional, with no pairs, clusters or compensating defects. It doesn't show whether so much can be dissolved, or how much of it would be active in a real sample. In particular, one neutral dopant can't form a negative DX centre by taking another's electron.", "formula": "W8S15F", "nearest_dopants_apart_ang": 6.3, "vectors_ang": [[3.17, 5.491, 0.0], [-3.17, 5.491, 0.0], [0.0, 0.0, 12.494]]}, "structure": {"method": "r²SCAN+rVV10 in VASP 6.6.1 (our patched build), on a k-mesh of 4×4×4, shifted off Γ, with our own optimiser. PBEsol first relaxed 6 starts with no symmetry in a cell of 72 atoms: the dopant on its site, with its neighbours moved out or in, with a bond broken in either of two ways, and shaken. r²SCAN+rVV10 then relaxed the lowest few there, each with the symmetry that it nearly had, and the best once more with no symmetry and a bond stretched. The lowest, and up to three others that might be lower at this concentration, were then relaxed in this cell. A form with less symmetry is taken only if it's lower by about 0.03 eV. In r²SCAN+rVV10, a dopant whose valence differs from the replaced atom's began with a moment, and unless one is given lost it, or was lower without it. A hybrid's own relaxation, which wasn't run, might trap a carrier that this leaves free.", "site": "S site, beside 3 W", "point_group": "m", "keeps_the_site's_symmetry": false, "dopant's_move_ang": 0.39, "bonds_ang": ["W 2.164", "W 2.164", "W 2.716"], "moment_bohr_magnetons": 1.0, "the_replaced_atom's_bonds_ang": ["W 2.409", "W 2.409", "W 2.409"], "atoms_near_the_dopant_ang": ["F 0.000 0.000 0.000", "W 1.568 -0.566 1.380", "W -1.568 -0.566 1.380", "W 0.000 2.264 1.499", "S 1.613 -2.433 -0.149", "S -1.613 -2.433 -0.149", "S 0.000 0.380 2.928"], "other_forms": [{"energy_over_it_eV": 0.21, "site": "S site, beside 3 W", "point_group": "3m", "keeps_the_site's_symmetry": true, "dopant's_move_ang": 0.18, "bonds_ang": ["W 2.299", "W 2.299", "W 2.299"], "moment_bohr_magnetons": 1.0}], "notes": ["Another site or form lies close, and the other methods might prefer it."]}, "lattice_strain": {"method": "r²SCAN+rVV10 in VASP 6.6.1 (our patched build): the doped cell's stress, less the undoped cell's and corrected for the plane waves' cutoff and the forces left on its atoms, over the host's stiffness. This is the strain that would free the cell, to first order, averaged over the dopant's orientations. It includes the free carriers' own effect. The bands below are at the undoped lattice, and the gap's further change is the undoped host's under this strain, in r²SCAN+rVV10.", "known_error": "Against measured lattices, for 17 dopants in Si, Ge, diamond, GaAs, GaSb and two oxides, the median error in the strain over the dopants' density was 0.25 Å³, or 9%, with every sign right, which passed our check. In those oxides, Nb's in SrTiO₃ was 1% too large, and Sn's in In₂O₃ 37% too small. It has no layered host.", "mean_linear_strain_percent": -0.276, "by_axis_percent": {"across c": -0.267, "along c": -0.294}, "linear_strain_over_the_dopants'_density_ang3": -1.2, "gap's_further_change_eV": -0.012}, "bands": {"method": "Each method is a self-consistent run in VASP 6.6.1 (our patched build) on the structure above, with a Gaussian smearing of 0.08 eV and no spin–orbit coupling. Our own script unfolds its orbitals by projecting them on the host's Bloch states. A doped cell's band edge is where most of the weight of the host's edge state has gone, so the dopant's own states may lie in the gap beyond it. Where the dopant splits degenerate states, an edge or valley is the mean of those that fold onto one k-point of the cell. Changes are from the same cell with no dopant, and an edge's own shift is against the mean potential at the cores of the host's atoms beyond the dopant's neighbours. A share on an atom is that of the weight within all the atoms' spheres. Carriers count as free where over half of their orbital (or 35%, if that gives a whole number of them) lies on the host's few states nearest the edge, or nearly all on its nearest dozen, and the edge itself holds some. Two filled orbitals that share one such state evenly count as one. The plane waves reach 430 eV, with the PAW files F, S_GW and W_sv. Levels are from the doped cell's valence edge, and their ranges are over the k-points that were run. The dopant's own are the states with over a quarter of their weight on it, within the energies that were looked at. For these levels, an edge that isn't well defined is taken as the undoped cell's, aligned by the potential at the cores, or, in a cell with no free carriers or partly filled band, as its lowest empty level, if that is higher.", "known_error": "Which of a dopant's carriers are bound, and its own levels, weren't checked against measurements, and one dopant in a cell can't be a mixture of charge states. Mo on 6.25% of In₂O₃'s In sites has no free electrons here in HSE06, though measured Mo-doped films have 2 to 5×10²⁰ cm⁻³. In our tests on F in ZnO and Al in Si, a cutoff of 620 eV with finer grids moved the meta-GGAs' change of gap, Fermi level and mass by at most 1%. For Al in 54 atoms of Si, a finer k-mesh moved HSE06's by 3%, 1% and under 1%. The array's shape matters. For 147 dopants in two shapes of cell, scaled to one concentration, r²SCAN's change of gap differed by a median of 0.012 eV (28% of it), and for one in ten by over 0.04 eV, or more than its own size. ", "HSE06, a screened hybrid": {"k_mesh": "3×3×3, through Γ", "spin": "It was started with a moment, and the array's moments are all parallel. An edge's level is the two spins' mean.", "outcome": "It gives no free carriers.", "moment_bohr_magnetons": {"cell": 1.0, "in_the_dopant's_sphere": 0.05, "in_its_neighbours'": 0.8}, "undoped_gap_eV": 1.576, "gap_change_eV": 0.038, "conduction_edge": {"shift_eV": -0.01, "weight_kept_percent": 67, "on_the_dopant_percent": 2.0, "split_in_the_majority_spin_between": [{"shift_eV": -0.159, "weight_percent": 31}, {"shift_eV": -0.016, "weight_percent": 14}, {"shift_eV": 0.125, "weight_percent": 20}, {"shift_eV": 0.258, "weight_percent": 22}], "minority_spin_over_majority_eV": -0.042}, "valence_edge": {"shift_eV": -0.049, "weight_kept_percent": 95, "on_the_dopant_percent": 0.6, "minority_spin_over_majority_eV": 0.054}, "gap_between_the_cell's_filled_and_empty_bands_at_the_k_points_run_eV": 1.112, "next_valleys": [{"band": "conduction", "at": "0.25 of the way from K to H", "from_the_edge_when_undoped_eV": 0.126, "change_eV": -0.012}], "impurity_bands_in_the_gap": [{"spin": "majority", "mean_eV": 0.07, "range_eV": [-0.04, 0.22], "filled_percent": 100, "on_the_dopant_percent": 6, "on_its_neighbours_percent": 73, "can_hold_electrons": 1}], "energies_looked_at_eV": [-1.1, 3.3], "notes": ["The cell's own gap is narrower than that between these edges, since other states lie between them."]}, "r²SCAN, a meta-GGA": {"k_mesh": "6×6×6, shifted off Γ", "spin": "It was started with a moment, and the array's moments are all parallel. An edge's level is the two spins' mean.", "outcome": "It gives no free carriers.", "moment_bohr_magnetons": {"cell": 1.0, "in_the_dopant's_sphere": 0.05, "in_its_neighbours'": 0.76}, "undoped_gap_eV": 1.149, "gap_change_eV": 0.018, "conduction_edge": {"shift_eV": -0.024, "weight_kept_percent": 69, "on_the_dopant_percent": 2.3, "split_in_the_majority_spin_between": [{"shift_eV": -0.163, "weight_percent": 32}, {"shift_eV": -0.005, "weight_percent": 17}, {"shift_eV": 0.145, "weight_percent": 16}, {"shift_eV": 0.259, "weight_percent": 20}], "minority_spin_over_majority_eV": -0.043}, "valence_edge": {"shift_eV": -0.042, "weight_kept_percent": 95, "on_the_dopant_percent": 0.6, "minority_spin_over_majority_eV": 0.043}, "gap_between_the_cell's_filled_and_empty_bands_at_the_k_points_run_eV": 0.528, "next_valleys": [{"band": "conduction", "at": "0.25 of the way from K to H", "from_the_edge_when_undoped_eV": 0.169, "change_eV": -0.003}], "impurity_bands_in_the_gap": [{"spin": "majority", "mean_eV": 0.24, "range_eV": [0.06, 0.37], "filled_percent": 100, "on_the_dopant_percent": 7, "on_its_neighbours_percent": 74, "can_hold_electrons": 1}], "energies_looked_at_eV": [-1.1, 2.7], "notes": ["The cell's own gap is narrower than that between these edges, since other states lie between them."]}, "TASK, a meta-GGA made for band gaps": {"k_mesh": "6×6×6, shifted off Γ", "spin": "It was started with a moment, and the array's moments are all parallel. An edge's level is the two spins' mean.", "outcome": "It gives no free carriers.", "moment_bohr_magnetons": {"cell": 1.0, "in_the_dopant's_sphere": 0.04, "in_its_neighbours'": 0.87}, "undoped_gap_eV": 1.373, "conduction_edge": {"note": "It isn't well defined, since the dopant spreads its weight over levels that lie well apart.", "split_in_the_majority_spin_between": [{"shift_eV": -0.226, "weight_percent": 21}, {"shift_eV": -0.033, "weight_percent": 16}, {"shift_eV": 0.049, "weight_percent": 23}, {"shift_eV": 0.211, "weight_percent": 24}]}, "valence_edge": {"shift_eV": -0.045, "weight_kept_percent": 95, "on_the_dopant_percent": 0.6, "minority_spin_over_majority_eV": 0.061}, "gap_between_the_cell's_filled_and_empty_bands_at_the_k_points_run_eV": 0.778, "next_valleys": [{"band": "conduction", "at": "0.25 of the way from K to H", "from_the_edge_when_undoped_eV": 0.023, "change_eV": null}], "impurity_bands_in_the_gap": [{"spin": "majority", "mean_eV": 0.24, "range_eV": [0.08, 0.36], "filled_percent": 100, "on_the_dopant_percent": 7, "on_its_neighbours_percent": 74, "can_hold_electrons": 1}], "energies_looked_at_eV": [-1.1, 2.9]}, "LAK, a meta-GGA made for gaps and bonding": {"k_mesh": "6×6×6, shifted off Γ", "spin": "It was started with a moment, and the array's moments are all parallel. An edge's level is the two spins' mean.", "outcome": "It gives no free carriers.", "moment_bohr_magnetons": {"cell": 1.0, "in_the_dopant's_sphere": 0.06, "in_its_neighbours'": 0.83}, "undoped_gap_eV": 1.193, "gap_change_eV": 0.029, "conduction_edge": {"shift_eV": -0.016, "weight_kept_percent": 67, "on_the_dopant_percent": 2.0, "split_in_the_majority_spin_between": [{"shift_eV": -0.177, "weight_percent": 32}, {"shift_eV": -0.024, "weight_percent": 13}, {"shift_eV": 0.122, "weight_percent": 18}, {"shift_eV": 0.258, "weight_percent": 22}], "minority_spin_over_majority_eV": -0.024}, "valence_edge": {"shift_eV": -0.045, "weight_kept_percent": 95, "on_the_dopant_percent": 0.6, "minority_spin_over_majority_eV": 0.05}, "gap_between_the_cell's_filled_and_empty_bands_at_the_k_points_run_eV": 0.81, "next_valleys": [{"band": "conduction", "at": "0.25 of the way from K to H", "from_the_edge_when_undoped_eV": 0.164, "change_eV": -0.009}], "impurity_bands_in_the_gap": [{"spin": "majority", "mean_eV": 0.07, "range_eV": [-0.11, 0.19], "filled_percent": 100, "on_the_dopant_percent": 7, "on_its_neighbours_percent": 73, "can_hold_electrons": 1}], "energies_looked_at_eV": [-1.1, 2.8], "notes": ["The cell's own gap is narrower than that between these edges, since other states lie between them."]}, "agreement": "The methods agree on the number of free carriers. At the undoped lattice the gap widens in HSE06, r²SCAN and LAK."}, "run_times": ["PBEsol relaxation of a doped cell in VASP, 6 runs (72 atoms): 513 to 1,172 s each on 8 vCPUs (AMD EPYC, Intel Xeon).", "r²SCAN+rVV10 relaxation of a doped cell in VASP, 4 runs (24 to 72 atoms): 690 to 4,149 s each on 32 vCPUs (AMD EPYC, Intel Xeon).", "r²SCAN+rVV10 relaxation of a doped cell in VASP (24 atoms): 464 s on 16 vCPUs (AMD EPYC).", "r²SCAN+rVV10 stress of the doped cell in VASP (24 atoms): 1,868 s on 32 vCPUs (Intel Xeon).", "r²SCAN+rVV10 stress of the undoped cell in VASP (24 atoms): 786 s on 16 vCPUs (Intel Xeon).", "r²SCAN bands of the doped cell in VASP (24 atoms): 689 s on 32 vCPUs (AMD EPYC).", "r²SCAN bands of the undoped cell in VASP (24 atoms): 297 s on 16 vCPUs (Intel Xeon).", "TASK bands of the doped cell in VASP (24 atoms): 648 s on 32 vCPUs (Intel Xeon).", "TASK bands of the undoped cell in VASP (24 atoms): 413 s on 16 vCPUs (AMD EPYC).", "LAK bands of the doped cell in VASP (24 atoms): 739 s on 32 vCPUs (Intel Xeon).", "LAK bands of the undoped cell in VASP (24 atoms): 530 s on 16 vCPUs (AMD EPYC).", "HSE06 bands of the doped cell in VASP (24 atoms): 7,034 s on 32 vCPUs (AMD EPYC).", "HSE06 bands of the undoped cell in VASP (24 atoms): 2,474 s on 32 vCPUs (AMD EPYC)."]}